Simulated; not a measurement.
{"formula": "Cr3P2", "space_group": "Pnma", "property": "a calculation that gave no result", "of": {"calculation": "magnetocrystalline anisotropy", "settings": {"functional": "r2SCAN", "self-consistent": false}}, "method": {"name": "magnetocrystalline anisotropy, for the crystal as relaxed in r²SCAN", "program": "dft"}, "notes": ["The remaining notes are on the crystal's structure and ground state.", "r²SCAN puts the magnetic metals Cr, Fe and Co too low in energy beside many of their compounds, so one that has been made can seem unstable, most of all where that element is among its competing phases.", "r²SCAN can give a metal moments that are too large, or that the real one lacks, and can choose the wrong order.", "r²SCAN's large moments on Cr made several metals' volumes over 5% too large in our tests."], "structure": {"cell": {"a": 9.107, "b": 3.341, "c": 9.076}, "sites": [["Cr", "4c", 0.0462, 0.25, 0.1337], ["Cr", "4c", 0.2231, 0.25, 0.7819], ["Cr", "4c", 0.3661, 0.25, 0.0605], ["P", "4c", 0.3159, 0.25, 0.4917], ["P", "4c", 0.4787, 0.25, 0.8239]], "relaxed_in": "r²SCAN", "starting_structure": "a calculated one from the Alexandria database"}, "ground_state": {"method": "r²SCAN", "program": "dft", "energy_above_hull_meV_per_atom": 23, "magnetic_order": "antiferromagnetic"}, "notes_on_the_results": {"notes": ["The anisotropy is not settled, since the spins' response to spin–orbit coupling comes out unstable. An unstable response may be the method's fault, or the calculated collinear order may be no minimum."]}, "run_times": {"this_calculation": ["r²SCAN single point with force-theorem magnetic anisotropy, stopped by an error, 3 runs (20 atoms, 162 k-points, spin-polarised): 82 s to 3.9 min each on 16 vCPUs, summing to 8.4 min."]}}